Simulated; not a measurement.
{"formula": "KCdAu3(CN)6", "space_group": "P312", "property": "refractive index and optical absorption", "method": {"name": "r²SCAN with spin–orbit coupling, by independent particles, with the shift that would give HSE06's gap without the coupling, and without excitons, local fields or phonons", "program": "dft", "known_error": "In our tests it missed 15 measured gaps of compounds of Tl, Pb or Bi by 0.4 eV on average, mostly too low, and eight refractive indices were 4% too high."}, "notes": ["Each transition is smeared by 0.1 eV, which limits how well an onset is placed.", "The onsets share the error of HSE06's gap. In our tests on 150 semiconductors to which it gave 1 to 4 eV, HSE06 missed the measured gap by 0.3 eV on average, and was up to about 1 eV too narrow in ionic ones.", "The remaining notes are on the crystal's structure and ground state.", "The gap in r²SCAN is typically 20 to 30% too narrow, by our tests.", "With spin–orbit coupling a gap in r²SCAN is usually too narrow, so it needn't be nearer the real one than the gap without."], "values": {"refractive_index_at_long_wavelengths": 1.91, "electronic_permittivity": 3.67, "refractive_index_at_589_nm": 2.03, "refractive_index_at_589_nm_by_polarisation": {"across c": 2.03, "along c": 2.04}, "birefringence_at_long_wavelengths": 0.095, "birefringence_at_589_nm": 0.004, "abbe_number": null, "onset_of_direct_absorption_at_1_per_μm_eV": 2.68, "onset_above_band_gap_eV": 0.0, "onset_of_direct_absorption_at_10_per_μm_eV": 3.04, "direct_absorption_at_589_nm_per_μm": 0, "efficiency_of_an_ideal_solar_cell_0.5_μm_thick_by_direct_absorption_percent": 8.9}, "structure": {"cell": {"a": 6.833, "c": 8.27}, "sites": [["K", "1a", 0, 0, 0], ["Cd", "1c", "1/3", "2/3", 0], ["Au", "3k", 0.8296, 0.1704, 0.5], ["C", "6l", 0.3366, 0.0257, 0.2921], ["N", "6l", 0.0633, 0.392, 0.1707]], "relaxed_in": "r²SCAN", "starting_structure": "a measured one from the Crystallography Open Database"}, "ground_state": {"method": "r²SCAN", "program": "dft", "energy_above_hull_meV_per_atom": 248, "magnetic_order": "none"}, "notes_on_the_results": {"notes": ["Every transition is moved up by 0.57 eV, which without the coupling would make the least direct gap 2.97 eV, as in HSE06. The coupling narrows r²SCAN's least direct gap by 0.29 eV, to 2.10 eV, which the shift makes 2.68 eV. It narrows r²SCAN's band gap by 0.29 eV, and the same change turns the 2.97 eV in HSE06 into 2.68 eV.", "Some polarisation reaches 1 per μm at 2.68 eV, and at 3.65 eV all of them do, a spread of 0.97 eV. By axis, it is first reached at 2.68 eV across c and 3.65 eV along c.", "Up to 10 eV, the mean ε₂, smoothed by 0.1 eV, has peaks of 3.4 at 3.8 eV and 3.3 at 6.9 eV.", "The mean index rises by 0.1584 from 656 to 486 nm, for an Abbe number of 6.5, which doesn't count, since the crystal absorbs at or near those wavelengths.", "Sunlight (AM1.5G) offers 4.2 mA/cm² above the band gap of 2.68 eV, of which a film 500 nm thick on a mirror, with no reflection at its front, absorbs 4.1. With only the radiative loss of a perfect absorber with that gap, a film's efficiency would be 8.9%.", "Without the coupling, by the same functional and shift, absorption would reach 1 per μm at 2.97 eV, which is at its band gap of 2.97 eV; the spread between polarisations would be 0.92 eV; the index at 589 nm would be 1.99; the Abbe number would be 9.6; a film's efficiency would be 5.0%."]}, "run_times": {"this_property": ["r²SCAN single point (17 atoms, 48 k-points): 16 s on 4 vCPUs (AMD EPYC).", "HSE06 single point with band energies (17 atoms, 48 k-points, bands at 2 k-points): 45 s on 16 vCPUs (AMD EPYC).", "r²SCAN+SOC single point with band energies (17 atoms, 48 k-points, with a search for the band edges over many further k-points): 10 s on 16 vCPUs (AMD EPYC).", "r²SCAN+SOC single point with independent-particle optics (17 atoms, 48 k-points, 3,072-point k-mesh for the optics, 270 bands): 11 min on 16 vCPUs (AMD EPYC).", "r²SCAN single point with independent-particle optics (17 atoms, 48 k-points, 3,072-point k-mesh for the optics, 135 bands): 1.7 min on 16 vCPUs (AMD EPYC).", "r²SCAN single point with independent-particle optics (17 atoms, 4×4×4 k-mesh, 135 bands, k·p interpolation between the k-points): 82 s on 4 vCPUs (AMD EPYC).", "Together these used 3.7 vCPU-hours."]}}